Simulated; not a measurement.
{"formula": "Y2MgZrO6", "space_group": "P2_1/c", "property": "spin–orbit splittings at the band edges", "method": {"name": "r²SCAN with spin–orbit coupling", "program": "dft", "known_error": "In our tests on 11 semiconductors with no atom heavier than tellurium, r²SCAN's split-off energies were typically 5% under the measured ones (in Carrier and Wei, arXiv:cond-mat/0403409), while its gaps are usually too narrow, and its spin splittings have had only one test against measurement (Sakano et al., arXiv:1205.3005)."}, "notes": ["The bands, and so the gap, were made self-consistent with spin–orbit coupling, with no atom moved.", "The crystal has an inversion, which with time reversal keeps every level twofold, so no band's spins are split.", "Coordinates of k are in the reciprocal axes of the conventional cell.", "The remaining notes are on the crystal's structure and ground state.", "The gap in r²SCAN is typically 20 to 30% too narrow, by our tests."], "structure": {"cell": {"a": 5.408, "b": 5.687, "c": 9.517, "beta": 123.51}, "sites": [["Y", "4e", 0.2239, 0.0629, 0.7464], ["Mg", "2a", 0, 0, 0], ["Zr", "2d", 0.5, 0, 0.5], ["O", "4e", 0.1273, 0.1948, 0.4361], ["O", "4e", 0.2343, 0.6977, 0.4281], ["O", "4e", 0.3825, 0.0566, 0.252]], "relaxed_in": "r²SCAN", "starting_structure": "a guess, made by putting other elements into a known structure and scaling its cell"}, "values": {"r²SCAN_gap_without_the_coupling_eV": 5.05, "r²SCAN_gap_with_the_coupling_eV": 5.04, "valence_top_at": "Γ", "conduction_bottom_at": "zone-boundary point k = (0.5, 0, 0)", "valence_spin_splitting_meV": 0, "valence_spin_splitting_coefficient_α_eV_Å": 0, "conduction_spin_splitting_meV": 0, "conduction_spin_splitting_coefficient_α_eV_Å": 0}, "ground_state": {"method": "r²SCAN", "program": "dft", "energy_above_hull_meV_per_atom": 51, "magnetic_order": "none"}, "notes_on_the_results": {"notes": ["Without the coupling, neither edge is a threefold level that lies clear of the other bands, so no split-off energy is given."]}, "run_times": {"this_property": ["r²SCAN+SOC single point with band energies (20 atoms, 36 k-points, with a search for the band edges over many further k-points): 15 s on 16 vCPUs (AMD EPYC)."]}}